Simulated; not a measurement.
{"formula": "Au2Ga2Al", "space_group": "P6_3/mmc", "property": "optical response and colour of a metal", "method": {"name": "r²SCAN", "program": "dft", "known_error": "In our tests on 21 metals, its reflectance near 633 nm missed the measured one by 4 percentage points in the median, but by 19 to 28 in copper, TiN and AuAl₂, and in an earlier test by 38 in VN."}, "notes": ["The spectrum is that of independent particles, without local fields or spin–orbit coupling. The free electrons' damping isn't calculated, but taken as 0.1 eV. The transitions between bands are smeared by 0.1 eV, and their lifetimes, which would smooth peaks and dips, are left out.", "A reflectance is a flat surface's at normal incidence, and the colour is that of its mirror reflection in daylight. They and ε are means over polarisations. The film is free-standing and has that mean ε, and the sunlight is AM1.5G. The sphere is far smaller than the wavelength, and a value for a range is a mean over photon energy. The dip is the lowest clear local minimum from 390 to 750 nm, and its place is only rough.", "r²SCAN puts the filled d bands of Au too high, so any transitions from them begin too low, in a true metal by some tenths of an eV.", "The lowest plasmon is taken as the first energy at which ε₁ rises through zero with an ε₂ under 2, or under 5 if that zero is sharp. The strongest peak of energy loss can lie far higher. Over 8 eV ε₁ often grazes zero, so the plasmon can be many eV wide, and another zero could have counted. Its energy hasn't been tested against measurement."], "values": {"unscreened_plasma_energy_of_free_electrons_eV": 6.98, "least_unscreened_plasma_energy_over_polarisations_eV": 5.24, "polarisation_of_plasmon_and_onset": "across c", "lowest_plasmon_eV": 12.05, "interband_onset_eV": null, "reflectance_percent": {"450 nm": 69, "550 nm": 61, "633 nm": 58, "650 nm": 59}, "permittivity_at_633_nm": {"ε1": 4.6, "ε2": 17}, "dip_in_reflectance": {"wavelength_nm": 610, "reflectance_percent": 57}, "interband_ε2": {"0.5 eV": 49, "0.75 eV": 28, "1 eV": 24, "1.25 eV": 20, "1.5 eV": 16, "2 eV": 18, "3 eV": 17, "5 eV": 4.6}, "colour_CIELAB": {"L*": 82, "a*": -1, "b*": -6, "C*": 6}, "sunlight_absorbed_by_an_opaque_piece_percent": 31, "daylight_through_a_10_nm_film_percent": 17, "width_of_hyperbolic_range_eV": 0.12, "absorption_of_a_small_sphere_in_water_um2_per_um3": {"400 to 700 nm": 11, "700 to 1350 nm": 4.5}, "mean_interband_ε2_from_800_to_2500_nm": 25}, "structure": {"cell": {"a": 4.069, "c": 12.923}, "sites": [["Au", "4f", "1/3", "2/3", 0.1445], ["Ga", "4f", "1/3", "2/3", 0.5601], ["Al", "2b", 0, 0, 0.25]], "relaxed_in": "r²SCAN", "starting_structure": "a guess, made by putting other elements into another crystal's structure, and relaxing or resizing it with learned potentials"}, "ground_state": {"method": "r²SCAN", "program": "dft", "energy_above_hull_meV_per_atom": 23, "magnetic_order": "none"}, "notes_on_the_results": {"notes": ["The free electrons' plasma energy is 6.98 eV (7.7 across c and 5.2 along c). The plasmon is given for light polarised across c, where the crystal conducts best. With the transitions between bands, the lowest plasmon lies at 12.05 eV, where that polarisation's ε₁ rises through zero and ε₂, with the free electrons' part, is 1.6.", "Up to 8 eV, the mean ε₂ of the transitions between bands has a local peak of 28 at 2.4 eV. For light polarised across c, the ε₂ of the transitions between bands is already over 1 at 0.3 eV, the lowest energy that is looked at, so no onset is given. A clear window, in which it stays under 1 just above the plasmon, is looked for only where the plasmon lies under 5 eV.", "At 633 nm, by axis, ε is −7.3 + 15i across c and 28 + 22i along c. Depending on the polarisation, it reflects 61% across c and 53% along c, a contrast of 8 points.", "Between 0.5 and 5 eV, a small sphere of it in water absorbs with its most prominent peak at 1.42 eV, where its cross-section for each volume is 6.3 μm² per μm³ and ε is 1.6 + 11i for the polarisation that absorbs most. By 5 eV that cross-section has risen further, to 106. The sphere's plasmon needs ε₁ near −3.5 and a small ε₂.", "From 1.56 eV to 1.68 eV the crystal is hyperbolic: ε₁ is negative for one polarisation and positive for another, and in both larger in size than ε₂. The loss matters least at 1.57 eV, where ε is −20 + 19i across c and 9.7 + 9.1i along c. Its lower end is set by the positive ε₁, and just beyond it ε is 8.7 + 9.1i along c. Its upper end is set by the negative ε₁, and just beyond it ε is −17 + 17i across c."]}, "run_times": {"this_property": ["r²SCAN single point with independent-particle optics (10 atoms, 484 k-points, 125 bands, k·p interpolation between the k-points): 1.9 min on 4 vCPUs (AMD EPYC)."]}}